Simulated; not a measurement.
{"material": "amorphous La₅₂Nb₄₈ oxide", "family": "optical oxide films and glasses", "design": {"base": "La", "second": "Nb", "second_percent": 48, "third": null, "third_percent": 0, "fourth": null, "fourth_percent": 0}, "nominal_atomic_percent": {"La": 17.45, "Nb": 16.11, "O": 66.44}, "method": "One cell of this glass, which learned potentials quenched from the melt and DFT then relaxed. One cell's values scatter about the glass's. Springs kept the hot anions from pairing. So fast a quench leaves more disorder than a real glass has, and the composition may really crystallise or unmix. VASP then calculated the cells in r²SCAN+rVV10 at one k-point, without spin. A cell counts as relaxed if no force is over 0.15 eV/Å. A learned potential proposes how the ions follow a strain or a field, and directions in which it slides are pinned. That can leave one cell's modulus a fifth too high. The moduli are Voigt's averages, an upper bound. Neighbours are counted within 1.32 times the cation's usual distance to its three nearest anions, and their means are over the cations. The mean bond length averages each kind of bond's median. The formation energy is from the elements' crystals and molecules, whose runs had their own cutoff and k-meshes, with no correction. The electrons' responses are plain r²SCAN's. The spectrum is of independent electrons on a finer mesh, with the empty bands raised by HSE06's shift. Tauc's line is fitted where α is 30,000 to 200,000 per cm, and no gap is given where it ends well below the cells' lowest transitions. The index is at 633 nm, from ε∞ in a finite field, with that spectrum's dispersion.", "check_against_measurements": {"summary": "Against measurements on dense films and bulk glasses of oxides and oxynitrides, this method's mean error, and its root-mean-square error in a change, were: density 1% low and 5% (45 cases); Young's modulus 18% low and 21% (29 cases); index 1% high and 3% (34 cases); dielectric constant κ 3% low and 37% (76 cases); Tauc gap 13% low and 23% (31 cases, and 1 with no value). Over amorphous materials of all sorts, they were 1% high and 2% for 50 bond lengths, and 1% high and 13% for 53 coordination numbers. No formation energy or thermal conductivity was compared.", "properties": {"density": {"bar": "met", "least_change_taken_as_resolved": "12%"}, "Young's modulus": {"bar": "missed, with an error in a change of 21% (23% among films), against a bar of 11% and 64% for predicting no change", "least_change_taken_as_resolved": "26%"}, "refractive index": {"bar": "missed, with an error in a change of 4.1% among films, against a bar of 3.5% and 19% for predicting no change", "least_change_taken_as_resolved": "7%"}, "dielectric constant κ": {"bar": "missed, with an error in a change of 37% (45% among films), against a bar of 15% and 90% for predicting no change", "least_change_taken_as_resolved": "57%"}, "Tauc gap": {"bar": "missed, with an error in a change of 23%, against a bar of 9% and 39% for predicting no change", "least_change_taken_as_resolved": "26%"}, "mean bond length": {"bar": "missed, with an error in a change of 2.7% among films, against a bar of 2% and 22% for predicting no change", "least_change_taken_as_resolved": "4%"}, "mean coordination number": {"bar": "missed, with an error in a change of 13% (15% among films), against a bar of 10% and 69% for predicting no change", "least_change_taken_as_resolved": "17%"}}}, "known_limit": "In the comparison with measurements, five of nine films with much La or Zr had a calculated κ of 1.6 to 1.8 times the measured one, though two of LaLuO₃ had a third too little. So a rise in κ that comes from adding either may not be real.", "atoms_in_the_cell": {"La": 18, "Nb": 16, "O": 67}, "density_g_per_cm3": 5.673, "youngs_modulus_gpa": 88.253, "mean_coordination": 6.735, "mean_bond_length_angstrom": 2.302, "formation_energy_ev_per_atom": -3.389, "static_dielectric_constant": 23.676, "refractive_index": 2.118, "tauc_gap_ev": 4.707, "bulk_modulus_gpa": 86.913, "shear_modulus_gpa": 33.159, "electronic_dielectric_constant": 4.314, "hse06_gap_between_levels_at_gamma_ev": 4.615, "failures": [], "structure_from_the_learned_potential": {"cubic_cell_side_angstrom": 11.427, "positions_angstrom": {"La": [[6.899, 5.659, 7.93], [8.88, 8.355, 8.954], [3.211, 0.22, 5.499], [1.062, 8.968, 3.435], [3.477, 0.043, 1.681], [8.385, 8.914, 2.479], [6.615, 5.813, 3.964], [6.226, 1.923, 7.189], [9.636, 4.186, 6.106], [2.114, 4.476, 5.855], [0.283, 4.959, 9.89], [0.387, 0.337, 10.865], [9.414, 11.385, 5.659], [0.604, 1.972, 3.001], [5.796, 3.117, 0.579], [4.838, 8.937, 8.591], [2.62, 8.093, 11.332], [10.973, 5.628, 2.816]], "Nb": [[9.97, 7.805, 5.623], [6.839, 11.393, 10.751], [8.693, 2.127, 9.234], [3.47, 1.199, 9.772], [3.986, 4.818, 9.31], [8.008, 2.586, 3.555], [5.802, 6.905, 0.373], [4.498, 8.605, 3.295], [0.503, 2.057, 7.699], [9.129, 0.687, 1.374], [10.837, 8.542, 0.259], [8.571, 5.503, 11.136], [2.612, 5.16, 1.419], [6.795, 9.223, 5.858], [0.995, 9.59, 7.909], [4.411, 2.986, 3.831]], "O": [[8.071, 3.771, 10.69], [2.756, 11.079, 10.561], [6.147, 7.967, 2.114], [5.004, 8.353, 10.862], [8.703, 7.267, 4.264], [2.615, 2.563, 4.16], [6.731, 1.682, 9.694], [10.752, 1.795, 6.267], [8.625, 9.309, 6.653], [5.21, 5.187, 10.933], [6.884, 10.025, 9.55], [11.026, 8.474, 7.444], [1.681, 1.243, 1.155], [7.668, 1.996, 1.705], [6.401, 3.556, 3.331], [1.945, 9.793, 6.375], [9.246, 6.571, 6.892], [4.018, 2.941, 10.39], [10.586, 2.301, 9.423], [0.425, 11.405, 8.141], [9.986, 10.456, 1.38], [1.145, 4.062, 1.823], [5.86, 7.949, 4.793], [4.574, 6.497, 8.697], [2.359, 4.848, 8.408], [5.069, 0.539, 11.182], [7.608, 10.209, 4.442], [4.303, 4.693, 4.712], [2.063, 2.174, 6.738], [4.82, 1.745, 2.394], [2.476, 5.374, 10.962], [0.976, 9.56, 0.847], [4.194, 0.697, 8.168], [8.752, 0.698, 10.783], [7.28, 5.741, 1.244], [4.561, 10.347, 3.86], [1.673, 6.626, 2.14], [9.089, 4.055, 3.62], [0.112, 3.945, 7.606], [8.51, 0.851, 7.918], [10.195, 5.186, 0.562], [5.157, 3.934, 8.111], [7.359, 10.816, 1.04], [9.513, 5.933, 9.507], [10.519, 1.783, 0.963], [3.411, 9.151, 1.836], [2.324, 8.801, 8.968], [3.134, 7.874, 4.217], [7.311, 4.894, 5.824], [6.618, 7.985, 7.469], [9.439, 1.075, 3.328], [10.632, 7.943, 2.17], [8.191, 3.478, 8.004], [4.967, 1.845, 5.274], [10.482, 9.509, 4.691], [0.047, 6.978, 4.922], [1.752, 11.293, 3.709], [1.732, 1.892, 9.438], [0.386, 7.203, 10.845], [7.929, 1.996, 5.329], [7.152, 6.762, 10.241], [4.012, 4.097, 2.046], [8.984, 8.061, 0.096], [5.609, 10.399, 6.626], [4.136, 6.633, 1.3], [0.248, 4.166, 4.641], [10.718, 9.628, 10.041]]}}, "structure_relaxed_by_dft": {"cubic_cell_side_angstrom": 11.398, "positions_angstrom": {"La": [[6.834, 5.623, 7.903], [8.849, 8.322, 8.938], [3.175, 0.268, 5.488], [1.093, 8.952, 3.426], [3.429, 0.05, 1.666], [8.395, 8.884, 2.497], [6.618, 5.794, 3.901], [6.194, 1.895, 7.189], [9.599, 4.156, 6.08], [2.09, 4.502, 5.844], [0.274, 4.881, 9.895], [0.36, 0.352, 10.832], [9.404, 11.351, 5.665], [0.577, 1.975, 3.008], [5.809, 3.151, 0.561], [4.797, 8.944, 8.531], [2.62, 8.085, 11.294], [10.942, 5.61, 2.824]], "Nb": [[9.98, 7.76, 5.628], [6.809, 11.335, 10.745], [8.657, 2.141, 9.237], [3.462, 1.193, 9.754], [3.936, 4.819, 9.277], [7.982, 2.551, 3.55], [5.79, 6.916, 0.343], [4.513, 8.641, 3.325], [0.496, 2.044, 7.678], [9.101, 0.672, 1.375], [10.817, 8.52, 0.269], [8.562, 5.508, 11.121], [2.604, 5.141, 1.401], [6.795, 9.205, 5.859], [0.997, 9.567, 7.905], [4.396, 2.998, 3.81]], "O": [[8.058, 3.765, 10.659], [2.71, 11.045, 10.525], [6.132, 7.944, 2.111], [5.005, 8.376, 10.81], [8.748, 7.177, 4.239], [2.611, 2.536, 4.157], [6.707, 1.677, 9.705], [10.764, 1.784, 6.193], [8.619, 9.281, 6.653], [5.22, 5.194, 10.846], [6.871, 9.996, 9.508], [11.021, 8.436, 7.413], [1.655, 1.26, 1.133], [7.613, 1.936, 1.708], [6.381, 3.533, 3.319], [1.989, 9.777, 6.395], [9.21, 6.552, 6.894], [3.997, 2.936, 10.381], [10.558, 2.288, 9.416], [0.394, 11.383, 8.106], [9.972, 10.409, 1.338], [1.137, 4.048, 1.775], [5.877, 7.936, 4.766], [4.515, 6.498, 8.657], [2.32, 4.874, 8.344], [5.027, 0.504, 11.145], [7.611, 10.179, 4.431], [4.27, 4.696, 4.703], [2.067, 2.194, 6.736], [4.757, 1.784, 2.341], [2.469, 5.338, 10.899], [0.986, 9.528, 0.861], [4.156, 0.681, 8.132], [8.719, 0.693, 10.767], [7.231, 5.7, 1.238], [4.569, 10.392, 3.859], [1.705, 6.599, 2.17], [9.063, 4.022, 3.578], [0.074, 3.927, 7.597], [8.484, 0.864, 7.904], [10.156, 5.157, 0.602], [5.102, 3.901, 8.075], [7.345, 10.734, 1.052], [9.533, 5.921, 9.509], [10.475, 1.791, 0.961], [3.407, 9.121, 1.861], [2.321, 8.776, 8.969], [3.156, 7.917, 4.27], [7.286, 4.909, 5.789], [6.585, 7.963, 7.436], [9.422, 1.048, 3.331], [10.631, 7.919, 2.183], [8.174, 3.487, 7.983], [4.971, 1.846, 5.239], [10.469, 9.46, 4.684], [0.088, 6.905, 4.976], [1.722, 11.273, 3.69], [1.729, 1.915, 9.402], [0.392, 7.167, 10.851], [7.909, 1.991, 5.331], [7.15, 6.756, 10.187], [4.051, 4.172, 2.066], [8.964, 7.974, 0.138], [5.632, 10.41, 6.617], [4.119, 6.627, 1.198], [0.251, 4.124, 4.59], [10.692, 9.58, 10.003]]}}, "run_times": ["melt and quench on the learned potential PET-MAD-S 1.6 (with VASP's single points, to correct its pressure), 3 runs (101 atoms): 6,764 to 7,270 s each on 4 vCPUs (AMD EPYC).", "r²SCAN+rVV10 relaxation in VASP, 6 runs (101 to 102 atoms): 651 to 4,820 s each on 16 vCPUs (AMD EPYC).", "r²SCAN response to a field in VASP, 4 runs (101 to 102 atoms): 2,461 to 6,335 s each on 16 vCPUs (AMD EPYC, Intel Xeon).", "r²SCAN response to a field in VASP (again, by damped steps, as the Born charges had missed their sum rule) (101 atoms): 6,390 s on 16 vCPUs (AMD EPYC).", "r²SCAN+rVV10 force constants in VASP, 4 runs (101 to 102 atoms): 870 to 1,721 s each on 16 vCPUs (AMD EPYC, Intel Xeon).", "r²SCAN+rVV10 elastic constants in VASP, 6 runs (101 to 102 atoms): 1,267 to 2,349 s each on 16 vCPUs (AMD EPYC, Intel Xeon).", "HSE06 levels in VASP, 4 runs (101 to 102 atoms): 354 to 851 s each on 16 vCPUs (AMD EPYC, Intel Xeon).", "r²SCAN optical spectrum in VASP, 4 runs (101 to 102 atoms): 1,169 to 1,875 s each on 16 vCPUs (AMD EPYC, Intel Xeon).", "melt and quench on the learned potential PET-MAD-S 1.6, 3 runs (101 to 102 atoms): 4,887 to 5,079 s each on 4 vCPUs (Intel Xeon)."]}